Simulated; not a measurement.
{"formula": "MgPt2Zn3Si2", "space_group": "P3m1", "property": "relaxed structure and formation energy", "method": {"name": "r²SCAN", "program": "dft", "known_error": "On alloys and other crystals with few anions or none in our tests, it missed measured formation enthalpies by 0.05 eV per atom and volumes by 1.5% on average. Its competing phases and elements may have used any of our builds. Put on one zero, their energies agreed within 0.13 meV per atom in nine of ten, but about one magnetic run in fifty ended in another state."}, "notes": ["A learned potential took the relaxation's first steps, and DFT finished it. No distortion of lower symmetry was looked for, except any that an order of spins or orbitals brings, so the crystal may be unstable against one.", "The values with spin–orbit coupling rest on a further run, with no atom moved. All the others leave it out.", "The hull is built from a list of measured and predicted phases of these elements, in the same method. Most of those were relaxed by a learned potential and then loosely by DFT, which in a few left the potential's cell as it was.", "In our tests the cohesive energies of 22 transition metals missed by 0.4 eV per atom on average, and a compound carries its elements' errors in proportion.", "The states at the Fermi level are averaged over about 0.1 eV.", "A label such as Pt1 counts that element's sites, in the structure's order.", "The formation energy is relative to hcp Mg, fcc Pt, hcp Zn and diamond Si.", "Our list of phases has no other structure of this formula, so none was compared."], "values": {"formation_energy_eV_per_atom": -0.452, "energy_above_hull_meV_per_atom": 62, "cohesive_energy_eV_per_atom": 3.81, "band_gap_eV": 0.0, "states_at_fermi_level_per_eV_per_atom": 0.23, "unenhanced_sommerfeld_coefficient_mJ_per_K2_per_mol_of_atoms": 0.53, "density_g_per_cm3": 8.99, "volume_Å3_per_atom": 15.4, "magnetic_order": "none", "formation_energy_with_spin_orbit_eV_per_atom": -0.448, "band_gap_with_spin_orbit_eV": 0.0, "states_at_fermi_level_with_spin_orbit_per_eV_per_atom": 0.22, "dimensions_of_bonding": 3, "is_polar": true, "nearest_neighbours_Å": {"Pt–Si": 2.42, "Pt–Zn": 2.61, "Mg–Pt": 2.7, "Zn–Si": 2.72}, "neighbours": {"Mg": "4 Pt (1 at 2.70 and 3 at 2.79 Å), 4 Zn (3 at 2.76 and 1 at 2.81 Å) and 3 Si at 2.83 Å", "Pt1": "3 Si at 2.42 Å, 7 Zn (1 at 2.61, 3 at 2.77 and 3 at 2.78 Å) and 1 Mg at 2.70 Å", "Pt2": "3 Si at 2.42 Å, 5 Zn (1 at 2.64, 1 at 2.74 and 3 at 2.80 Å) and 3 Mg at 2.79 Å", "Zn1": "4 Pt (1 at 2.61 and 3 at 2.80 Å), 3 Zn at 2.71 Å, 3 Si at 2.76 Å and 1 Mg at 2.81 Å", "Zn2": "3 Si at 2.72 Å, 1 Zn at 2.73 Å, 4 Pt (1 at 2.74 and 3 at 2.77 Å) and 3 Mg at 2.76 Å", "Zn3": "4 Pt (1 at 2.64 and 3 at 2.78 Å), 4 Zn (3 at 2.71 and 1 at 2.73 Å) and 3 Si at 2.84 Å", "Si1": "3 Pt at 2.42 Å and 6 Zn (3 at 2.72 and 3 at 2.84 Å)", "Si2": "3 Pt at 2.42 Å, 3 Zn at 2.76 Å and 3 Mg at 2.83 Å"}, "lowest_mixture_of_other_formulas": [{"formula": "Pt2Zn11", "space_group": "I-43m", "share_of_atoms": 0.443, "formation_energy_eV_per_atom": -0.306, "structure_is_by_analogy": true}, {"formula": "Mg4Pt7Si6", "space_group": "Im-3m", "share_of_atoms": 0.322, "formation_energy_eV_per_atom": -0.824, "structure_is_by_analogy": true}, {"formula": "Mg4Pt4Si3", "space_group": "C2/c", "share_of_atoms": 0.135, "formation_energy_eV_per_atom": -0.844, "structure_is_by_analogy": true}, {"formula": "Si", "share_of_atoms": 0.099}], "energy_above_that_mixture_meV_per_atom": 62}, "structure": {"cell": {"a": 4.187, "c": 8.114}, "sites": [["Mg", "1a", 0, 0, 0], ["Pt", "1a", 0, 0, 0.3325], ["Pt", "1b", "1/3", "2/3", 0.8271], ["Zn", "1a", 0, 0, 0.654], ["Zn", "1b", "1/3", "2/3", 0.1648], ["Zn", "1b", "1/3", "2/3", 0.5017], ["Si", "1c", "2/3", "1/3", 0.319], ["Si", "1c", "2/3", "1/3", 0.819]], "relaxed_in": "r²SCAN", "before_relaxation": {"source": "a calculated one from the Open Quantum Materials Database", "space_group": "P3m1", "cell": {"a": 4.215, "c": 8.192}, "sites": [["Mg", "1a", 0, 0, 0], ["Pt", "1a", 0, 0, 0.3318], ["Pt", "1b", "1/3", "2/3", 0.8285], ["Zn", "1a", 0, 0, 0.6544], ["Zn", "1b", "1/3", "2/3", 0.1635], ["Zn", "1b", "1/3", "2/3", 0.5025], ["Si", "1c", "2/3", "1/3", 0.3223], ["Si", "1c", "2/3", "1/3", 0.8201]]}}, "notes_on_the_results": {"notes": ["No lower state came from starting with parallel spins."]}, "run_times": {"relaxation_and_ground_state": ["The learned potential PET-MAD, first guess at the structure, which DFT may not use (8 atoms): 12 s on 4 vCPUs (AMD EPYC).", "r²SCAN single point, 5 runs (8 atoms): from 10 s (375 k-points, light settings) to 19 s (882 k-points) on 4 vCPUs (AMD EPYC), summing to 76 s.", "r²SCAN relaxation (8 atoms, 375 k-points, 5 steps): 8 s on 16 vCPUs (AMD EPYC).", "r²SCAN single point with band energies (8 atoms, 450 k-points, bands at 212 k-points): 13 s on 16 vCPUs (AMD EPYC).", "r²SCAN single point with density of states (8 atoms, 196 k-points, 1,568-point k-mesh for the density of states): 17 s on 4 vCPUs (AMD EPYC).", "r²SCAN+SOC single point with density of states (8 atoms, 196 k-points, 1,568-point k-mesh for the density of states): 17 s on 16 vCPUs (Intel Xeon).", "Together these used 17 vCPU-minutes."]}}